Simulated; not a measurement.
{"formula": "RbGeON", "space_group": "Pca2_1", "property": "refractive index and optical absorption", "method": {"name": "r²SCAN by independent particles, moved to HSE06's gap, without excitons, local fields, phonons or spin–orbit coupling", "program": "dft", "known_error": "In our tests on 54 crystals with direct gaps over 1.2 eV, it missed the refractive index measured below the gap by 3% on average, while Abbe numbers were about a quarter too high, and absorption near the edge was often only half the measured."}, "notes": ["The remaining notes are on the crystal's structure and ground state.", "One of its competing phases is an azide, and r²SCAN makes azides too stable beside N₂. So an azide can seem stable though the real one would release energy by giving off N₂.", "The gap in r²SCAN is typically 20 to 30% too narrow, by our tests."], "values": {"refractive_index_at_long_wavelengths": 1.84, "electronic_permittivity": 3.39, "refractive_index_at_589_nm": 1.87, "refractive_index_at_589_nm_by_polarisation": {"along a": 1.87, "along b": 1.86, "along c": 1.9}, "birefringence_at_long_wavelengths": 0.033, "birefringence_at_589_nm": 0.037, "abbe_number": 38, "onset_of_direct_absorption_at_1_per_μm_eV": 4.71, "onset_above_band_gap_eV": 0.42, "onset_of_direct_absorption_at_10_per_μm_eV": 5.25, "direct_absorption_at_589_nm_per_μm": 0, "efficiency_of_an_ideal_solar_cell_0.5_μm_thick_by_direct_absorption_percent": 0.0}, "structure": {"cell": {"a": 5.851, "b": 8.343, "c": 5.311}, "sites": [["Rb", "4a", 0.0499, 0.1411, 0], ["Ge", "4a", 0.0966, 0.588, 0.0226], ["O", "4a", 0.0489, 0.7927, 0.9984], ["N", "4a", 0.1317, 0.5287, 0.3611]], "relaxed_in": "r²SCAN", "starting_structure": "a guess, made by putting other elements into another crystal's structure, and relaxing or resizing it with learned potentials"}, "ground_state": {"method": "r²SCAN", "program": "dft", "energy_above_hull_meV_per_atom": 0, "magnetic_order": "none"}, "notes_on_the_results": {"notes": ["Every transition is moved up by 0.98 eV, which makes the least direct gap 4.31 eV, as in HSE06. That is also its band gap, to within 0.02 eV.", "The transition across r²SCAN's least direct gap, at Γ, is weak: its Kane energy 2|p|²/m is 0.69 eV, as a mean over polarisations (1.4 along a, 0.00 along b and 0.70 along c). That is summed over the 2 transitions within about 0.03 eV of the lowest. The first transition at that point whose mean Kane energy is 1 eV or more lies 0.54 eV higher.", "Direct absorption that is under 1 per μm, but can still matter in a thick piece, begins at the least direct gap of 4.31 eV.", "Some polarisation reaches 1 per μm at 4.43 eV, and at 5.15 eV all of them do, a spread of 0.73 eV. By axis, it is first reached at 4.43 eV along a, 5.15 eV along b and 4.75 eV along c.", "Up to 11 eV, the mean ε₂, smoothed by 0.1 eV, has peaks of 3.4 at 7.2 eV, 4.3 at 9.0 eV and 4.2 at 10.1 eV.", "The onsets share the error of HSE06's gap. In our tests on crystals other than halides to which it gave 4 to 6 eV, HSE06 missed 14 measured band gaps by 0.4 eV on average, nearly always too narrow, and 28 edges of absorption by as much, either way."]}, "run_times": {"this_property": ["HSE06 single point with band energies (16 atoms, 24 k-points, bands at 4 k-points): 17 s on 16 vCPUs (AMD EPYC).", "r²SCAN single point with independent-particle optics (16 atoms, 72 k-points, 36-point k-mesh for the optics, 122 bands, k·p interpolation between the k-points): 61 s on 4 vCPUs (AMD EPYC).", "r²SCAN single point with independent-particle optics (16 atoms, 72 k-points, 1 k-point for the optics, 27 empty bands): 28 s on 4 vCPUs (AMD EPYC).", "Together these used 10 vCPU-minutes."]}}